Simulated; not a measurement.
{"formula": "Mg2Pt5Ga", "space_group": "Pbam", "property": "relaxed structure and formation energy", "method": {"name": "r²SCAN", "program": "our DFT code", "known_error": "On alloys and other crystals with few anions or none in our tests, it missed measured formation enthalpies by 0.05 eV per atom and volumes by 1.5% on average. Its competing phases and elements may have used any of our builds. Put on one zero, their energies agreed within 0.13 meV per atom in nine of ten, but about one magnetic run in fifty ended in another state."}, "notes": ["A learned potential took the relaxation's first steps, and DFT finished it. No distortion of lower symmetry was looked for, except any that an order of spins or orbitals brings, so the crystal may be unstable against one.", "The values with spin–orbit coupling rest on a further run, with no atom moved. All the others leave it out. In our tests on six compounds, our DFT code and VASP differed by 0.01 eV per atom on average in the coupling's effect on the formation energy.", "The hull is built from a list of measured and predicted phases of these elements, in the same method. Most of those were relaxed by a learned potential and then loosely by DFT, which in a few left the potential's cell as it was.", "In our tests the cohesive energies of 22 transition metals missed by 0.4 eV per atom on average, and a compound carries its elements' errors in proportion.", "The states at the Fermi level are averaged over about 0.1 eV.", "A label such as Pt1 counts that element's sites, in the structure's order.", "The formation energy is relative to hcp Mg, fcc Pt and α-Ga.", "Our list of phases has no other structure of this formula, so none was compared."], "values": {"formation_energy_eV_per_atom": -0.792, "energy_above_hull_meV_per_atom": 0, "cohesive_energy_eV_per_atom": 5.13, "band_gap_eV": 0.0, "states_at_fermi_level_per_eV_per_atom": 0.38, "unenhanced_sommerfeld_coefficient_mJ_per_K2_per_mol_of_atoms": 0.89, "density_g_per_cm3": 15.13, "volume_Å3_per_atom": 15.0, "magnetic_order": "none", "formation_energy_with_spin_orbit_eV_per_atom": -0.755, "band_gap_with_spin_orbit_eV": 0.0, "states_at_fermi_level_with_spin_orbit_per_eV_per_atom": 0.39, "dimensions_of_bonding": 3, "is_polar": false, "nearest_neighbours_Å": {"Pt–Ga": 2.59, "Mg–Pt": 2.7}, "neighbours": {"Mg": "10 Pt at 2.70 to 2.81 Å and 2 Ga at 3.02 Å [cuboctahedron]", "Pt1": "4 Mg at 2.73 Å, 2 Ga at 2.75 Å and 6 Pt (2 at 2.80 and 4 at 2.85 Å) [cuboctahedron]", "Pt2": "2 Ga at 2.59 Å, 4 Mg (1 at 2.72, 2 at 2.74 and 1 at 2.81 Å) and 6 Pt (2 at 2.84, 2 at 2.85 and 2 at 2.91 Å)", "Pt3": "1 Ga at 2.65 Å, 4 Mg (2 at 2.70 and 2 at 2.74 Å) and 7 Pt at 2.75 to 2.91 Å [cuboctahedron]", "Ga": "8 Pt (4 at 2.59, 2 at 2.65 and 2 at 2.75 Å) and 4 Mg at 3.02 Å [cuboctahedron]"}, "shortest_distances_of_other_pairs_Å": {"Mg–Mg": 3.66}, "lowest_mixture_of_other_formulas": [{"formula": "MgPt3", "space_group": "Pm-3m", "share_of_atoms": 0.423, "formation_energy_eV_per_atom": -0.625, "structure_is_from": "the Materials Project"}, {"formula": "Mg3Pt4Ga", "space_group": "I4/mmm", "share_of_atoms": 0.385, "formation_energy_eV_per_atom": -0.876, "structure_is_from": "Alexandria"}, {"formula": "Pt3Ga2", "space_group": "P6_3/mmc", "share_of_atoms": 0.192, "formation_energy_eV_per_atom": -0.632, "structure_is_by_analogy": true}], "energy_above_that_mixture_meV_per_atom": -69}, "structure": {"cell": {"a": 5.5, "b": 10.846, "c": 4.025}, "sites": [["Mg", "4g", 0.1959, 0.1385, 0], ["Pt", "2b", 0, 0, 0.5], ["Pt", "4g", 0.2043, 0.3908, 0], ["Pt", "4h", 0.0482, 0.7427, 0.5], ["Ga", "2d", 0, 0.5, 0.5]], "relaxed_in": "r²SCAN", "before_relaxation": {"source": "a calculated one from the Alexandria database", "space_group": "Pbam", "cell": {"a": 5.554, "b": 10.928, "c": 4.062}, "sites": [["Mg", "4g", 0.1961, 0.1386, 0], ["Pt", "2b", 0, 0, 0.5], ["Pt", "4g", 0.2049, 0.3906, 0], ["Pt", "4h", 0.0489, 0.7432, 0.5], ["Ga", "2d", 0, 0.5, 0.5]]}}, "notes_on_the_results": {"notes": ["The relaxed crystal is itself among the listed phases, one from Alexandria.", "No lower state came from starting with parallel spins."]}, "run_times": {"relaxation_and_ground_state": ["The learned potential PET-MAD, first guess at the structure, which DFT may not use (16 atoms): 13 s on 4 vCPUs (Intel Xeon).", "Our DFT code, r²SCAN single point, 2 runs (16 atoms): 17 s (140 k-points, light settings) and 38 s (48 k-points, spin-polarised) on 4 vCPUs (Intel Xeon).", "Our DFT code, r²SCAN single point, 3 runs (16 atoms): from 8 s to 27 s (both of those: 140 k-points, spin-polarised, light settings) on 16 vCPUs, summing to 46 s.", "Our DFT code, r²SCAN relaxation (16 atoms, 180 k-points, 5 steps): 10 s on 16 vCPUs (AMD EPYC).", "Our DFT code, r²SCAN single point with band energies (16 atoms, 180 k-points, bands at 183 k-points): 19 s on 16 vCPUs (AMD EPYC).", "Our DFT code, r²SCAN single point with density of states (16 atoms, 108 k-points, 864-point k-mesh for the density of states): 27 s on 16 vCPUs (Intel Xeon).", "Our DFT code, r²SCAN+SOC single point with density of states (16 atoms, 108 k-points, 864-point k-mesh for the density of states): 54 s on 16 vCPUs (AMD EPYC).", "Together these used 46 vCPU-minutes."]}}